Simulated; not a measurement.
{"formula": "ZnSiO3", "space_group": "Pbca", "property": "infrared spectrum", "method": {"name": "r²SCAN, from the harmonic vibrations at Γ and the Born charges", "program": "dft", "known_error": "In our tests of r²SCAN on 200 measured infrared and Raman lines of 41 crystals, half of the frequencies were within 1.6% and nine in ten within 7%, soft ones worst, but no intensity was compared with a measurement."}, "notes": ["By symmetry, the optical modes are 30Ag + 30B1g + 30B2g + 30B3g, seen in Raman spectra alone; 29B1u + 29B2u + 29B3u, seen in infrared spectra alone; and 30Au, seen in neither.", "Only a few kinds of bond are examined in naming a mode's motion, so it may also stretch others.", "The lines are at their harmonic, transverse frequencies. Stability away from Γ wasn't calculated. Intensities are areas, averaged over directions and for a mole of the formula as it's written. A relative one has the largest as 100, and is null where symmetry forbids the line. Brackets give the direction of the field that is absorbed. Only the main shares of the kinetic energy are given.", "The remaining notes are on the crystal's structure and ground state.", "The measured crystal that matches it was made under high pressure, and may be only metastable at normal pressure.", "The gap in r²SCAN is typically 20 to 30% too narrow, by our tests."], "structure": {"cell": {"a": 5.295, "b": 18.203, "c": 9.198}, "sites": [["Zn", "8c", 0.0857, 0.1262, 0.1415], ["Zn", "8c", 0.0889, 0.1237, 0.4852], ["Si", "8c", 0.0951, 0.7251, 0.6643], ["Si", "8c", 0.2186, 0.0272, 0.8339], ["O", "8c", 0.0663, 0.552, 0.715], ["O", "8c", 0.0974, 0.6852, 0.1662], ["O", "8c", 0.1234, 0.6882, 0.5057], ["O", "8c", 0.161, 0.1966, 0.757], ["O", "8c", 0.2114, 0.5675, 0.985], ["O", "8c", 0.2211, 0.5623, 0.3392]], "relaxed_in": "r²SCAN", "starting_structure": "a measured one from the Crystallography Open Database"}, "values": {"infrared_active_lines": 87, "strongest_line_cm-1": 896, "its_intensity_km_per_mol": 721, "total_intensity_km_per_mol": 3463, "highest_polar_longitudinal_frequency_cm-1": 1137, "lines": [{"frequency_cm-1": 46, "symmetry": "B1g", "relative_intensity": null, "raman_active": true, "kinetic_energy": "O 68%, Zn 22%"}, {"frequency_cm-1": 47, "symmetry": "B2u (∥ b)", "relative_intensity": 0, "raman_active": false, "kinetic_energy": "O 53%, Zn 38%"}, {"frequency_cm-1": 60, "symmetry": "B2g", "relative_intensity": null, "raman_active": true, "kinetic_energy": "Zn 47%, O 33%, Si 20%"}, {"frequency_cm-1": 60, "symmetry": "Ag", "relative_intensity": null, "raman_active": true, "kinetic_energy": "Zn 62%, O 27%"}, {"frequency_cm-1": 63, "symmetry": "Au", "relative_intensity": null, "raman_active": false, "kinetic_energy": "Zn 51%, O 31%, Si 18%"}, {"frequency_cm-1": 68, "symmetry": "B2u (∥ b)", "relative_intensity": 0, "raman_active": false, "kinetic_energy": "O 52%, Zn 26%, Si 22%"}, {"frequency_cm-1": 71, "symmetry": "Ag", "relative_intensity": null, "raman_active": true, "kinetic_energy": "O 78%"}, {"frequency_cm-1": 74, "symmetry": "B3u (∥ a)", "relative_intensity": 0, "raman_active": false, "kinetic_energy": "O 70%, Zn 23%"}, {"frequency_cm-1": 84, "symmetry": "B1g", "relative_intensity": null, "raman_active": true, "kinetic_energy": "Zn 65%, O 22%"}, {"frequency_cm-1": 84, "symmetry": "B3u (∥ a)", "relative_intensity": 0, "raman_active": false, "kinetic_energy": "Zn 53%, O 29%, Si 18%"}, {"frequency_cm-1": 91, "symmetry": "B1u (∥ c)", "relative_intensity": 0, "raman_active": false, "kinetic_energy": "Zn 57%, O 32%"}, {"frequency_cm-1": 93, "symmetry": "Ag", "relative_intensity": null, "raman_active": true, "kinetic_energy": "Zn 45%, O 37%, Si 18%"}, {"frequency_cm-1": 94, "symmetry": "Au", "relative_intensity": null, "raman_active": false, "kinetic_energy": "Zn 77%, O 16%"}, {"frequency_cm-1": 96, "symmetry": "B1g", "relative_intensity": null, "raman_active": true, "kinetic_energy": "Zn 55%, O 32%"}, {"frequency_cm-1": 97, "symmetry": "B3g", "relative_intensity": null, "raman_active": true, "kinetic_energy": "Zn 84%"}, {"frequency_cm-1": 98, "symmetry": "B2g", "relative_intensity": null, "raman_active": true, "kinetic_energy": "Zn 76%, O 17%"}, {"frequency_cm-1": 102, "symmetry": "B2u (∥ b)", "relative_intensity": 0, "raman_active": false, "kinetic_energy": "Zn 77%"}, {"frequency_cm-1": 102, "symmetry": "B3g", "relative_intensity": null, "raman_active": true, "kinetic_energy": "Zn 84%"}, {"frequency_cm-1": 104, "symmetry": "B3u (∥ a)", "relative_intensity": 0, "raman_active": false, "kinetic_energy": "Zn 66%, O 25%"}, {"frequency_cm-1": 105, "symmetry": "B1u (∥ c)", "relative_intensity": 0, "raman_active": false, "kinetic_energy": "Zn 66%, O 23%"}, {"frequency_cm-1": 106, "symmetry": "B2g", "relative_intensity": null, "raman_active": true, "kinetic_energy": "Zn 75%, O 22%"}, {"frequency_cm-1": 110, "symmetry": "B1g", "relative_intensity": null, "raman_active": true, "kinetic_energy": "Zn 77%, O 19%"}, {"frequency_cm-1": 111, "symmetry": "Ag", "relative_intensity": null, "raman_active": true, "kinetic_energy": "Zn 86%"}, {"frequency_cm-1": 113, "symmetry": "Au", "relative_intensity": null, "raman_active": false, "kinetic_energy": "Zn 75%, O 20%"}, {"frequency_cm-1": 119, "symmetry": "Ag", "relative_intensity": null, "raman_active": true, "kinetic_energy": "Zn 58%, O 37%"}, {"frequency_cm-1": 120, "symmetry": "B3g", "relative_intensity": null, "raman_active": true, "kinetic_energy": "Zn 82%"}, {"frequency_cm-1": 120, "symmetry": "B1g", "relative_intensity": null, "raman_active": true, "kinetic_energy": "Zn 53%, O 36%"}, {"frequency_cm-1": 124, "symmetry": "B3u (∥ a)", "relative_intensity": 0, "raman_active": false, "kinetic_energy": "Zn 72%, O 21%"}, {"frequency_cm-1": 125, "symmetry": "B2u (∥ b)", "relative_intensity": 0, "raman_active": false, "kinetic_energy": "Zn 81%, O 15%"}, {"frequency_cm-1": 130, "symmetry": "B3u (∥ a)", "relative_intensity": 0, "raman_active": false, "kinetic_energy": "Zn 74%, O 20%"}, {"frequency_cm-1": 130, "symmetry": "B2g", "relative_intensity": null, "raman_active": true, "kinetic_energy": "Zn 76%, O 19%"}, {"frequency_cm-1": 135, "symmetry": "Ag", "relative_intensity": null, "raman_active": true, "kinetic_energy": "Zn 73%, O 18%"}, {"frequency_cm-1": 135, "symmetry": "B3g", "relative_intensity": null, "raman_active": true, "kinetic_energy": "Zn 55%, O 31%"}, {"frequency_cm-1": 135, "symmetry": "Au", "relative_intensity": null, "raman_active": false, "kinetic_energy": "Zn 68%, O 25%"}, {"frequency_cm-1": 137, "symmetry": "B2u (∥ b)", "relative_intensity": 0, "raman_active": false, "kinetic_energy": "Zn 63%, O 32%"}, {"frequency_cm-1": 137, "symmetry": "B1u (∥ c)", "relative_intensity": 2, "raman_active": false, "kinetic_energy": "Zn 75%, O 21%"}, {"frequency_cm-1": 140, "symmetry": "B2g", "relative_intensity": null, "raman_active": true, "kinetic_energy": "Zn 40%, O 37%, Si 23%"}, {"frequency_cm-1": 140, "symmetry": "Au", "relative_intensity": null, "raman_active": false, "kinetic_energy": "O 41%, Zn 38%, Si 22%"}, {"frequency_cm-1": 142, "symmetry": "B3g", "relative_intensity": null, "raman_active": true, "kinetic_energy": "O 47%, Zn 29%, Si 23%"}, {"frequency_cm-1": 142, "symmetry": "B1u (∥ c)", "relative_intensity": 8, "raman_active": false, "kinetic_energy": "Zn 62%, O 29%"}, {"frequency_cm-1": 143, "symmetry": "B1g", "relative_intensity": null, "raman_active": true, "kinetic_energy": "O 42%, Zn 39%, Si 18%"}, {"frequency_cm-1": 145, "symmetry": "B3u (∥ a)", "relative_intensity": 0, "raman_active": false, "kinetic_energy": "O 49%, Zn 30%, Si 21%"}, {"frequency_cm-1": 147, "symmetry": "B1g", "relative_intensity": null, "raman_active": true, "kinetic_energy": "Zn 62%, O 28%"}, {"frequency_cm-1": 147, "symmetry": "Ag", "relative_intensity": null, "raman_active": true, "kinetic_energy": "Zn 46%, O 36%, Si 19%"}, {"frequency_cm-1": 150, "symmetry": "B1u (∥ c)", "relative_intensity": 0, "raman_active": false, "kinetic_energy": "Zn 53%, O 28%, Si 18%"}, {"frequency_cm-1": 152, "symmetry": "B2u (∥ b)", "relative_intensity": 2, "raman_active": false, "kinetic_energy": "O 47%, Zn 40%"}, {"frequency_cm-1": 154, "symmetry": "B3g", "relative_intensity": null, "raman_active": true, "kinetic_energy": "O 62%, Zn 23%"}, {"frequency_cm-1": 154, "symmetry": "Au", "relative_intensity": null, "raman_active": false, "kinetic_energy": "Zn 50%, O 36%"}, {"frequency_cm-1": 155, "symmetry": "B2g", "relative_intensity": null, "raman_active": true, "kinetic_energy": "O 49%, Zn 37%"}, {"frequency_cm-1": 159, "symmetry": "Ag", "relative_intensity": null, "raman_active": true, "kinetic_energy": "O 50%, Zn 29%, Si 20%"}, {"frequency_cm-1": 159, "symmetry": "B1u (∥ c)", "relative_intensity": 1, "raman_active": false, "kinetic_energy": "Zn 77%, O 19%"}, {"frequency_cm-1": 162, "symmetry": "Au", "relative_intensity": null, "raman_active": false, "kinetic_energy": "Zn 74%, O 20%"}, {"frequency_cm-1": 163, "symmetry": "B2g", "relative_intensity": null, "raman_active": true, "kinetic_energy": "Zn 77%, O 18%"}, {"frequency_cm-1": 167, "symmetry": "B3g", "relative_intensity": null, "raman_active": true, "kinetic_energy": "Zn 77%, O 19%"}, {"frequency_cm-1": 191, "symmetry": "B1g", "relative_intensity": null, "raman_active": true, "kinetic_energy": "Zn 54%, O 31%, Si 15%"}, {"frequency_cm-1": 196, "symmetry": "B2u (∥ b)", "relative_intensity": 5, "raman_active": false, "kinetic_energy": "Zn 51%, O 36%"}, {"frequency_cm-1": 202, "symmetry": "B3u (∥ a)", "relative_intensity": 0, "raman_active": false, "kinetic_energy": "Zn 46%, O 42%"}, {"frequency_cm-1": 206, "symmetry": "B1u (∥ c)", "relative_intensity": 7, "raman_active": false, "kinetic_energy": "O 77%, Zn 15%"}, {"frequency_cm-1": 207, "symmetry": "B1g", "relative_intensity": null, "raman_active": true, "kinetic_energy": "O 59%, Zn 31%"}, {"frequency_cm-1": 209, "symmetry": "Au", "relative_intensity": null, "raman_active": false, "kinetic_energy": "O 61%, Zn 35%"}, {"frequency_cm-1": 218, "symmetry": "Ag", "relative_intensity": null, "raman_active": true, "kinetic_energy": "O 50%, Zn 40%"}, {"frequency_cm-1": 222, "symmetry": "B3u (∥ a)", "relative_intensity": 0, "raman_active": false, "kinetic_energy": "O 47%, Zn 36%, Si 17%"}, {"frequency_cm-1": 225, "symmetry": "B2g", "relative_intensity": null, "raman_active": true, "kinetic_energy": "Zn 49%, O 42%"}, {"frequency_cm-1": 227, "symmetry": "B3g", "relative_intensity": null, "raman_active": true, "kinetic_energy": "Zn 50%, O 35%"}, {"frequency_cm-1": 230, "symmetry": "B2u (∥ b)", "relative_intensity": 8, "raman_active": false, "kinetic_energy": "O 57%, Zn 38%"}, {"frequency_cm-1": 232, "symmetry": "Ag", "relative_intensity": null, "raman_active": true, "kinetic_energy": "O 60%, Si 23%, Zn 17%"}, {"frequency_cm-1": 232, "symmetry": "B3u (∥ a)", "relative_intensity": 2, "raman_active": false, "kinetic_energy": "O 63%, Si 23%"}, {"frequency_cm-1": 235, "symmetry": "B1u (∥ c)", "relative_intensity": 3, "raman_active": false, "kinetic_energy": "O 56%, Zn 41%"}, {"frequency_cm-1": 241, "symmetry": "B2g", "relative_intensity": null, "raman_active": true, "kinetic_energy": "O 72%, Zn 18%"}, {"frequency_cm-1": 243, "symmetry": "B3g", "relative_intensity": null, "raman_active": true, "kinetic_energy": "O 54%, Zn 39%"}, {"frequency_cm-1": 243, "symmetry": "Au", "relative_intensity": null, "raman_active": false, "kinetic_energy": "O 76%, Si 15%"}, {"frequency_cm-1": 244, "symmetry": "B2u (∥ b)", "relative_intensity": 2, "raman_active": false, "kinetic_energy": "O 66%, Si 20%"}, {"frequency_cm-1": 246, "symmetry": "B1g", "relative_intensity": null, "raman_active": true, "kinetic_energy": "O 61%, Si 26%"}, {"frequency_cm-1": 249, "symmetry": "B3u (∥ a)", "relative_intensity": 1, "raman_active": false, "kinetic_energy": "O 60%, Zn 27%"}, {"frequency_cm-1": 251, "symmetry": "Ag", "relative_intensity": null, "raman_active": true, "kinetic_energy": "O 53%, Si 28%, Zn 19%"}, {"frequency_cm-1": 254, "symmetry": "B1g", "relative_intensity": null, "raman_active": true, "kinetic_energy": "O 75%"}, {"frequency_cm-1": 257, "symmetry": "Au", "relative_intensity": null, "raman_active": false, "kinetic_energy": "Zn 56%, O 39%"}, {"frequency_cm-1": 258, "symmetry": "B3g", "relative_intensity": null, "raman_active": true, "kinetic_energy": "O 76%, Si 17%"}, {"frequency_cm-1": 262, "symmetry": "B1g", "relative_intensity": null, "raman_active": true, "kinetic_energy": "O 71%, Si 27%"}, {"frequency_cm-1": 262, "symmetry": "B2u (∥ b)", "relative_intensity": 0, "raman_active": false, "kinetic_energy": "O 59%, Si 32%"}, {"frequency_cm-1": 265, "symmetry": "B3u (∥ a)", "relative_intensity": 0, "raman_active": false, "kinetic_energy": "O 78%"}, {"frequency_cm-1": 266, "symmetry": "B2u (∥ b)", "relative_intensity": 1, "raman_active": false, "kinetic_energy": "O 74%, Zn 19%"}, {"frequency_cm-1": 269, "symmetry": "B2g", "relative_intensity": null, "raman_active": true, "kinetic_energy": "O 59%, Zn 32%"}, {"frequency_cm-1": 274, "symmetry": "B1u (∥ c)", "relative_intensity": 0, "raman_active": false, "kinetic_energy": "O 54%, Zn 37%"}, {"frequency_cm-1": 281, "symmetry": "Ag", "relative_intensity": null, "raman_active": true, "kinetic_energy": "O 54%, Zn 36%"}, {"frequency_cm-1": 283, "symmetry": "B2u (∥ b)", "relative_intensity": 6, "raman_active": false, "kinetic_energy": "O 66%, Si 20%"}, {"frequency_cm-1": 287, "symmetry": "B3u (∥ a)", "relative_intensity": 0, "raman_active": false, "kinetic_energy": "O 69%, Zn 21%"}, {"frequency_cm-1": 287, "symmetry": "B3g", "relative_intensity": null, "raman_active": true, "kinetic_energy": "O 86%"}, {"frequency_cm-1": 289, "symmetry": "B2g", "relative_intensity": null, "raman_active": true, "kinetic_energy": "O 77%, Zn 19%"}, {"frequency_cm-1": 296, "symmetry": "Ag", "relative_intensity": null, "raman_active": true, "kinetic_energy": "O 76%, Zn 16%"}, {"frequency_cm-1": 300, "symmetry": "B1u (∥ c)", "relative_intensity": 0, "raman_active": false, "kinetic_energy": "O 87%"}, {"frequency_cm-1": 302, "symmetry": "B2u (∥ b)", "relative_intensity": 2, "raman_active": false, "kinetic_energy": "O 59%, Zn 26%, Si 15%"}, {"frequency_cm-1": 302, "symmetry": "B1g", "relative_intensity": null, "raman_active": true, "kinetic_energy": "O 48%, Zn 37%"}, {"frequency_cm-1": 302, "symmetry": "Ag", "relative_intensity": null, "raman_active": true, "kinetic_energy": "O 82%"}, {"frequency_cm-1": 305, "symmetry": "Au", "relative_intensity": null, "raman_active": false, "kinetic_energy": "O 77%"}, {"frequency_cm-1": 310, "symmetry": "B1u (∥ c)", "relative_intensity": 0, "raman_active": false, "kinetic_energy": "O 77%, Zn 17%"}, {"frequency_cm-1": 310, "symmetry": "B3g", "relative_intensity": null, "raman_active": true, "kinetic_energy": "O 78%"}, {"frequency_cm-1": 313, "symmetry": "B2g", "relative_intensity": null, "raman_active": true, "kinetic_energy": "O 86%"}, {"frequency_cm-1": 322, "symmetry": "B2u (∥ b)", "relative_intensity": 0, "raman_active": false, "kinetic_energy": "O 75%"}, {"frequency_cm-1": 322, "symmetry": "B3u (∥ a)", "relative_intensity": 0, "raman_active": false, "kinetic_energy": "O 57%, Zn 24%, Si 20%"}, {"frequency_cm-1": 322, "symmetry": "B1g", "relative_intensity": null, "raman_active": true, "kinetic_energy": "O 77%, Zn 16%"}, {"frequency_cm-1": 323, "symmetry": "Au", "relative_intensity": null, "raman_active": false, "kinetic_energy": "O 90%"}, {"frequency_cm-1": 337, "symmetry": "Au", "relative_intensity": null, "raman_active": false, "kinetic_energy": "O 89%"}, {"frequency_cm-1": 338, "symmetry": "Ag", "relative_intensity": null, "raman_active": true, "kinetic_energy": "O 84%"}, {"frequency_cm-1": 340, "symmetry": "B1g", "relative_intensity": null, "raman_active": true, "kinetic_energy": "O 68%, Si 19%"}, {"frequency_cm-1": 340, "symmetry": "B3u (∥ a)", "relative_intensity": 2, "raman_active": false, "kinetic_energy": "O 73%, Si 17%"}, {"frequency_cm-1": 343, "symmetry": "B3g", "relative_intensity": null, "raman_active": true, "kinetic_energy": "O 94%"}, {"frequency_cm-1": 351, "symmetry": "Ag", "relative_intensity": null, "raman_active": true, "kinetic_energy": "O 62%, Si 23%, Zn 15%"}, {"frequency_cm-1": 352, "symmetry": "B2g", "relative_intensity": null, "raman_active": true, "kinetic_energy": "O 90%"}, {"frequency_cm-1": 354, "symmetry": "B1u (∥ c)", "relative_intensity": 1, "raman_active": false, "kinetic_energy": "O 87%"}, {"frequency_cm-1": 355, "symmetry": "B3u (∥ a)", "relative_intensity": 0, "raman_active": false, "kinetic_energy": "O 73%"}, {"frequency_cm-1": 358, "symmetry": "Au", "relative_intensity": null, "raman_active": false, "kinetic_energy": "O 90%"}, {"frequency_cm-1": 360, "symmetry": "B1g", "relative_intensity": null, "raman_active": true, "kinetic_energy": "O 77%, Si 17%"}, {"frequency_cm-1": 363, "symmetry": "B1u (∥ c)", "relative_intensity": 2, "raman_active": false, "kinetic_energy": "O 94%"}, {"frequency_cm-1": 364, "symmetry": "B3g", "relative_intensity": null, "raman_active": true, "kinetic_energy": "O 87%"}, {"frequency_cm-1": 366, "symmetry": "B2g", "relative_intensity": null, "raman_active": true, "kinetic_energy": "O 88%"}, {"frequency_cm-1": 373, "symmetry": "B2u (∥ b)", "relative_intensity": 0, "raman_active": false, "kinetic_energy": "O 72%, Si 19%"}, {"frequency_cm-1": 398, "symmetry": "B1g", "relative_intensity": null, "raman_active": true, "kinetic_energy": "O 82%"}, {"frequency_cm-1": 407, "symmetry": "Ag", "relative_intensity": null, "raman_active": true, "kinetic_energy": "O 82%"}, {"frequency_cm-1": 407, "symmetry": "B2u (∥ b)", "relative_intensity": 0, "raman_active": false, "kinetic_energy": "O 85%"}, {"frequency_cm-1": 413, "symmetry": "Au", "relative_intensity": null, "raman_active": false, "kinetic_energy": "O 50%, Si 47%"}, {"frequency_cm-1": 416, "symmetry": "B1u (∥ c)", "relative_intensity": 2, "raman_active": false, "kinetic_energy": "O 50%, Si 47%"}, {"frequency_cm-1": 417, "symmetry": "B2g", "relative_intensity": null, "raman_active": true, "kinetic_energy": "Si 50%, O 47%"}, {"frequency_cm-1": 420, "symmetry": "B3g", "relative_intensity": null, "raman_active": true, "kinetic_energy": "O 60%, Si 38%"}, {"frequency_cm-1": 423, "symmetry": "B1u (∥ c)", "relative_intensity": 2, "raman_active": false, "kinetic_energy": "O 49%, Si 44%"}, {"frequency_cm-1": 424, "symmetry": "B3u (∥ a)", "relative_intensity": 3, "raman_active": false, "kinetic_energy": "O 80%, Si 16%"}, {"frequency_cm-1": 424, "symmetry": "B1g", "relative_intensity": null, "raman_active": true, "kinetic_energy": "O 80%"}, {"frequency_cm-1": 429, "symmetry": "B2u (∥ b)", "relative_intensity": 0, "raman_active": false, "kinetic_energy": "O 77%, Si 16%"}, {"frequency_cm-1": 431, "symmetry": "Au", "relative_intensity": null, "raman_active": false, "kinetic_energy": "O 50%, Si 40%"}, {"frequency_cm-1": 431, "symmetry": "B2g", "relative_intensity": null, "raman_active": true, "kinetic_energy": "O 55%, Si 38%"}, {"frequency_cm-1": 436, "symmetry": "B3g", "relative_intensity": null, "raman_active": true, "kinetic_energy": "Si 46%, O 43%"}, {"frequency_cm-1": 450, "symmetry": "B3g", "relative_intensity": null, "raman_active": true, "kinetic_energy": "O 93%"}, {"frequency_cm-1": 451, "symmetry": "Ag", "relative_intensity": null, "raman_active": true, "kinetic_energy": "O 84%"}, {"frequency_cm-1": 451, "symmetry": "B3u (∥ a)", "relative_intensity": 15, "raman_active": false, "kinetic_energy": "O 81%"}, {"frequency_cm-1": 453, "symmetry": "B1u (∥ c)", "relative_intensity": 0, "raman_active": false, "kinetic_energy": "O 76%, Si 22%"}, {"frequency_cm-1": 454, "symmetry": "B2g", "relative_intensity": null, "raman_active": true, "kinetic_energy": "O 91%"}, {"frequency_cm-1": 457, "symmetry": "B2g", "relative_intensity": null, "raman_active": true, "kinetic_energy": "O 82%, Si 16%"}, {"frequency_cm-1": 457, "symmetry": "Au", "relative_intensity": null, "raman_active": false, "kinetic_energy": "O 80%, Si 19%"}, {"frequency_cm-1": 461, "symmetry": "B3g", "relative_intensity": null, "raman_active": true, "kinetic_energy": "O 86%"}, {"frequency_cm-1": 474, "symmetry": "B1u (∥ c)", "relative_intensity": 12, "raman_active": false, "kinetic_energy": "O 70%, Si 27%"}, {"frequency_cm-1": 475, "symmetry": "Au", "relative_intensity": null, "raman_active": false, "kinetic_energy": "O 75%, Si 16%"}, {"frequency_cm-1": 477, "symmetry": "B1u (∥ c)", "relative_intensity": 4, "raman_active": false, "kinetic_energy": "O 89%"}, {"frequency_cm-1": 479, "symmetry": "B2g", "relative_intensity": null, "raman_active": true, "kinetic_energy": "O 72%, Si 25%"}, {"frequency_cm-1": 482, "symmetry": "Au", "relative_intensity": null, "raman_active": false, "kinetic_energy": "O 92%"}, {"frequency_cm-1": 483, "symmetry": "B2u (∥ b)", "relative_intensity": 0, "raman_active": false, "kinetic_energy": "O 74%, Si 24%"}, {"frequency_cm-1": 484, "symmetry": "B3u (∥ a)", "relative_intensity": 13, "raman_active": false, "kinetic_energy": "O 78%, Si 21%"}, {"frequency_cm-1": 486, "symmetry": "Ag", "relative_intensity": null, "raman_active": true, "kinetic_energy": "O 77%, Si 21%"}, {"frequency_cm-1": 493, "symmetry": "B1g", "relative_intensity": null, "raman_active": true, "kinetic_energy": "O 67%, Si 32%"}, {"frequency_cm-1": 496, "symmetry": "B2u (∥ b)", "relative_intensity": 0, "raman_active": false, "kinetic_energy": "O 68%, Si 31%"}, {"frequency_cm-1": 496, "symmetry": "B3u (∥ a)", "relative_intensity": 29, "raman_active": false, "kinetic_energy": "O 77%, Si 17%"}, {"frequency_cm-1": 502, "symmetry": "B1u (∥ c)", "relative_intensity": 2, "raman_active": false, "kinetic_energy": "O 78%, Zn 15%"}, {"frequency_cm-1": 512, "symmetry": "B1g", "relative_intensity": null, "raman_active": true, "kinetic_energy": "O 70%, Si 28%"}, {"frequency_cm-1": 514, "symmetry": "B3g", "relative_intensity": null, "raman_active": true, "kinetic_energy": "O 82%"}, {"frequency_cm-1": 516, "symmetry": "Ag", "relative_intensity": null, "raman_active": true, "kinetic_energy": "O 66%, Si 32%"}, {"frequency_cm-1": 517, "symmetry": "B3u (∥ a)", "relative_intensity": 4, "raman_active": false, "kinetic_energy": "O 67%, Si 30%"}, {"frequency_cm-1": 523, "symmetry": "Ag", "relative_intensity": null, "raman_active": true, "kinetic_energy": "O 79%, Si 18%"}, {"frequency_cm-1": 523, "symmetry": "B3g", "relative_intensity": null, "raman_active": true, "kinetic_energy": "O 95%"}, {"frequency_cm-1": 525, "symmetry": "Au", "relative_intensity": null, "raman_active": false, "kinetic_energy": "O 93%"}, {"frequency_cm-1": 527, "symmetry": "B2g", "relative_intensity": null, "raman_active": true, "kinetic_energy": "O 79%"}, {"frequency_cm-1": 533, "symmetry": "B2g", "relative_intensity": null, "raman_active": true, "kinetic_energy": "O 94%"}, {"frequency_cm-1": 535, "symmetry": "Au", "relative_intensity": null, "raman_active": false, "kinetic_energy": "O 90%"}, {"frequency_cm-1": 535, "symmetry": "B1u (∥ c)", "relative_intensity": 0, "raman_active": false, "kinetic_energy": "O 88%"}, {"frequency_cm-1": 540, "symmetry": "B1u (∥ c)", "relative_intensity": 3, "raman_active": false, "kinetic_energy": "O 92%"}, {"frequency_cm-1": 542, "symmetry": "B1g", "relative_intensity": null, "raman_active": true, "kinetic_energy": "O 81%, Si 17%"}, {"frequency_cm-1": 549, "symmetry": "B3g", "relative_intensity": null, "raman_active": true, "kinetic_energy": "O 73%, Si 16%"}, {"frequency_cm-1": 549, "symmetry": "B2u (∥ b)", "relative_intensity": 0, "raman_active": false, "kinetic_energy": "O 81%"}, {"frequency_cm-1": 550, "symmetry": "Au", "relative_intensity": null, "raman_active": false, "kinetic_energy": "O 71%, Si 18%"}, {"frequency_cm-1": 553, "symmetry": "Ag", "relative_intensity": null, "raman_active": true, "kinetic_energy": "O 66%, Si 24%"}, {"frequency_cm-1": 556, "symmetry": "B2u (∥ b)", "relative_intensity": 0, "raman_active": false, "kinetic_energy": "O 72%, Si 21%"}, {"frequency_cm-1": 557, "symmetry": "B1g", "relative_intensity": null, "raman_active": true, "kinetic_energy": "O 72%, Si 17%"}, {"frequency_cm-1": 559, "symmetry": "B3g", "relative_intensity": null, "raman_active": true, "kinetic_energy": "O 80%, Si 15%"}, {"frequency_cm-1": 561, "symmetry": "B2g", "relative_intensity": null, "raman_active": true, "kinetic_energy": "O 82%"}, {"frequency_cm-1": 561, "symmetry": "B3u (∥ a)", "relative_intensity": 7, "raman_active": false, "kinetic_energy": "O 71%, Si 20%"}, {"frequency_cm-1": 625, "symmetry": "B2u (∥ b)", "relative_intensity": 16, "raman_active": false, "kinetic_energy": "O 54%, Si 44%"}, {"frequency_cm-1": 635, "symmetry": "Ag", "relative_intensity": null, "raman_active": true, "kinetic_energy": "O 52%, Si 44%"}, {"frequency_cm-1": 638, "symmetry": "B1g", "relative_intensity": null, "raman_active": true, "kinetic_energy": "O 57%, Si 41%"}, {"frequency_cm-1": 641, "symmetry": "B3u (∥ a)", "relative_intensity": 0, "raman_active": false, "kinetic_energy": "O 61%, Si 37%"}, {"frequency_cm-1": 661, "symmetry": "B2u (∥ b)", "relative_intensity": 0, "raman_active": false, "kinetic_energy": "O 75%, Si 25%"}, {"frequency_cm-1": 662, "symmetry": "B3u (∥ a)", "relative_intensity": 0, "raman_active": false, "kinetic_energy": "O 68%, Si 30%"}, {"frequency_cm-1": 663, "symmetry": "Ag", "relative_intensity": null, "raman_active": true, "kinetic_energy": "O 67%, Si 32%"}, {"frequency_cm-1": 663, "symmetry": "B1g", "relative_intensity": null, "raman_active": true, "kinetic_energy": "O 72%, Si 27%"}, {"frequency_cm-1": 769, "symmetry": "Au", "relative_intensity": null, "raman_active": false, "kinetic_energy": "Si 84%, O 16%", "motion": "stretches Si–O"}, {"frequency_cm-1": 769, "symmetry": "B1u (∥ c)", "relative_intensity": 2, "raman_active": false, "kinetic_energy": "Si 83%, O 17%", "motion": "stretches Si–O"}, {"frequency_cm-1": 774, "symmetry": "B3g", "relative_intensity": null, "raman_active": true, "kinetic_energy": "Si 85%", "motion": "stretches Si–O"}, {"frequency_cm-1": 775, "symmetry": "Au", "relative_intensity": null, "raman_active": false, "kinetic_energy": "Si 85%", "motion": "stretches Si–O"}, {"frequency_cm-1": 779, "symmetry": "B2g", "relative_intensity": null, "raman_active": true, "kinetic_energy": "Si 83%, O 17%", "motion": "stretches Si–O"}, {"frequency_cm-1": 781, "symmetry": "B1u (∥ c)", "relative_intensity": 2, "raman_active": false, "kinetic_energy": "Si 83%, O 17%", "motion": "stretches Si–O"}, {"frequency_cm-1": 783, "symmetry": "B3g", "relative_intensity": null, "raman_active": true, "kinetic_energy": "Si 82%, O 18%", "motion": "stretches Si–O"}, {"frequency_cm-1": 783, "symmetry": "B2g", "relative_intensity": null, "raman_active": true, "kinetic_energy": "Si 82%, O 18%", "motion": "stretches Si–O"}, {"frequency_cm-1": 839, "symmetry": "B1u (∥ c)", "relative_intensity": 28, "raman_active": false, "kinetic_energy": "O 77%, Si 23%", "motion": "stretches Si–O"}, {"frequency_cm-1": 851, "symmetry": "B2g", "relative_intensity": null, "raman_active": true, "kinetic_energy": "O 77%, Si 22%", "motion": "stretches Si–O"}, {"frequency_cm-1": 853, "symmetry": "Au", "relative_intensity": null, "raman_active": false, "kinetic_energy": "O 77%, Si 23%", "motion": "stretches Si–O"}, {"frequency_cm-1": 854, "symmetry": "B3g", "relative_intensity": null, "raman_active": true, "kinetic_energy": "O 81%, Si 19%", "motion": "stretches Si–O"}, {"frequency_cm-1": 866, "symmetry": "Au", "relative_intensity": null, "raman_active": false, "kinetic_energy": "O 79%, Si 21%", "motion": "stretches Si–O"}, {"frequency_cm-1": 870, "symmetry": "B2g", "relative_intensity": null, "raman_active": true, "kinetic_energy": "O 78%, Si 22%", "motion": "stretches Si–O"}, {"frequency_cm-1": 877, "symmetry": "B3g", "relative_intensity": null, "raman_active": true, "kinetic_energy": "O 72%, Si 28%", "motion": "stretches Si–O"}, {"frequency_cm-1": 881, "symmetry": "B1u (∥ c)", "relative_intensity": 0, "raman_active": false, "kinetic_energy": "O 80%, Si 20%", "motion": "stretches Si–O"}, {"frequency_cm-1": 896, "symmetry": "B2u (∥ b)", "relative_intensity": 100, "raman_active": false, "kinetic_energy": "O 64%, Si 36%", "motion": "stretches Si–O"}, {"frequency_cm-1": 899, "symmetry": "Ag", "relative_intensity": null, "raman_active": true, "kinetic_energy": "O 71%, Si 28%", "motion": "stretches Si–O"}, {"frequency_cm-1": 918, "symmetry": "B1g", "relative_intensity": null, "raman_active": true, "kinetic_energy": "O 66%, Si 34%", "motion": "stretches Si–O"}, {"frequency_cm-1": 919, "symmetry": "B3u (∥ a)", "relative_intensity": 0, "raman_active": false, "kinetic_energy": "O 65%, Si 35%", "motion": "stretches Si–O"}, {"frequency_cm-1": 935, "symmetry": "Ag", "relative_intensity": null, "raman_active": true, "kinetic_energy": "O 56%, Si 43%", "motion": "stretches Si–O"}, {"frequency_cm-1": 937, "symmetry": "B1u (∥ c)", "relative_intensity": 0, "raman_active": false, "kinetic_energy": "O 62%, Si 38%", "motion": "stretches Si–O"}, {"frequency_cm-1": 950, "symmetry": "B3g", "relative_intensity": null, "raman_active": true, "kinetic_energy": "O 71%, Si 29%", "motion": "stretches Si–O"}, {"frequency_cm-1": 952, "symmetry": "B2g", "relative_intensity": null, "raman_active": true, "kinetic_energy": "O 63%, Si 36%", "motion": "stretches Si–O"}, {"frequency_cm-1": 953, "symmetry": "Au", "relative_intensity": null, "raman_active": false, "kinetic_energy": "O 63%, Si 37%", "motion": "stretches Si–O"}, {"frequency_cm-1": 959, "symmetry": "B3u (∥ a)", "relative_intensity": 0, "raman_active": false, "kinetic_energy": "O 66%, Si 34%", "motion": "stretches Si–O"}, {"frequency_cm-1": 964, "symmetry": "B1g", "relative_intensity": null, "raman_active": true, "kinetic_energy": "O 67%, Si 33%", "motion": "stretches Si–O"}, {"frequency_cm-1": 965, "symmetry": "Ag", "relative_intensity": null, "raman_active": true, "kinetic_energy": "O 64%, Si 36%", "motion": "stretches Si–O"}, {"frequency_cm-1": 966, "symmetry": "B2u (∥ b)", "relative_intensity": 0, "raman_active": false, "kinetic_energy": "O 66%, Si 34%", "motion": "stretches Si–O"}, {"frequency_cm-1": 969, "symmetry": "B3g", "relative_intensity": null, "raman_active": true, "kinetic_energy": "O 62%, Si 37%", "motion": "stretches Si–O"}, {"frequency_cm-1": 970, "symmetry": "B3u (∥ a)", "relative_intensity": 0, "raman_active": false, "kinetic_energy": "O 67%, Si 32%", "motion": "stretches Si–O"}, {"frequency_cm-1": 972, "symmetry": "B1g", "relative_intensity": null, "raman_active": true, "kinetic_energy": "O 66%, Si 33%", "motion": "stretches Si–O"}, {"frequency_cm-1": 974, "symmetry": "B2u (∥ b)", "relative_intensity": 17, "raman_active": false, "kinetic_energy": "O 65%, Si 35%", "motion": "stretches Si–O"}, {"frequency_cm-1": 978, "symmetry": "B2g", "relative_intensity": null, "raman_active": true, "kinetic_energy": "O 68%, Si 32%", "motion": "stretches Si–O"}, {"frequency_cm-1": 983, "symmetry": "Ag", "relative_intensity": null, "raman_active": true, "kinetic_energy": "O 72%, Si 28%", "motion": "stretches Si–O"}, {"frequency_cm-1": 983, "symmetry": "Au", "relative_intensity": null, "raman_active": false, "kinetic_energy": "O 66%, Si 34%", "motion": "stretches Si–O"}, {"frequency_cm-1": 990, "symmetry": "B3u (∥ a)", "relative_intensity": 49, "raman_active": false, "kinetic_energy": "O 75%, Si 25%", "motion": "stretches Si–O"}, {"frequency_cm-1": 990, "symmetry": "B2u (∥ b)", "relative_intensity": 0, "raman_active": false, "kinetic_energy": "O 75%, Si 25%", "motion": "stretches Si–O"}, {"frequency_cm-1": 991, "symmetry": "B1g", "relative_intensity": null, "raman_active": true, "kinetic_energy": "O 75%, Si 25%", "motion": "stretches Si–O"}, {"frequency_cm-1": 992, "symmetry": "Ag", "relative_intensity": null, "raman_active": true, "kinetic_energy": "O 74%, Si 26%", "motion": "stretches Si–O"}, {"frequency_cm-1": 999, "symmetry": "B1u (∥ c)", "relative_intensity": 24, "raman_active": false, "kinetic_energy": "O 65%, Si 35%", "motion": "stretches Si–O"}, {"frequency_cm-1": 1030, "symmetry": "Au", "relative_intensity": null, "raman_active": false, "kinetic_energy": "O 88%", "motion": "stretches Si–O"}, {"frequency_cm-1": 1031, "symmetry": "B1u (∥ c)", "relative_intensity": 22, "raman_active": false, "kinetic_energy": "O 86%", "motion": "stretches Si–O"}, {"frequency_cm-1": 1037, "symmetry": "B1g", "relative_intensity": null, "raman_active": true, "kinetic_energy": "O 75%, Si 25%", "motion": "stretches Si–O"}, {"frequency_cm-1": 1038, "symmetry": "B3u (∥ a)", "relative_intensity": 41, "raman_active": false, "kinetic_energy": "O 76%, Si 24%", "motion": "stretches Si–O"}, {"frequency_cm-1": 1038, "symmetry": "B2u (∥ b)", "relative_intensity": 0, "raman_active": false, "kinetic_energy": "O 75%, Si 25%", "motion": "stretches Si–O"}, {"frequency_cm-1": 1038, "symmetry": "Ag", "relative_intensity": null, "raman_active": true, "kinetic_energy": "O 76%, Si 24%", "motion": "stretches Si–O"}, {"frequency_cm-1": 1047, "symmetry": "B3g", "relative_intensity": null, "raman_active": true, "kinetic_energy": "O 84%, Si 16%", "motion": "stretches Si–O"}, {"frequency_cm-1": 1051, "symmetry": "B2g", "relative_intensity": null, "raman_active": true, "kinetic_energy": "O 81%, Si 19%", "motion": "stretches Si–O"}, {"frequency_cm-1": 1074, "symmetry": "B1g", "relative_intensity": null, "raman_active": true, "kinetic_energy": "O 57%, Si 43%", "motion": "stretches Si–O"}, {"frequency_cm-1": 1077, "symmetry": "B3u (∥ a)", "relative_intensity": 0, "raman_active": false, "kinetic_energy": "O 58%, Si 42%", "motion": "stretches Si–O"}, {"frequency_cm-1": 1085, "symmetry": "B2u (∥ b)", "relative_intensity": 0, "raman_active": false, "kinetic_energy": "O 59%, Si 41%", "motion": "stretches Si–O"}, {"frequency_cm-1": 1094, "symmetry": "B1u (∥ c)", "relative_intensity": 17, "raman_active": false, "kinetic_energy": "O 87%", "motion": "stretches Si–O"}, {"frequency_cm-1": 1094, "symmetry": "B2g", "relative_intensity": null, "raman_active": true, "kinetic_energy": "O 87%", "motion": "stretches Si–O"}, {"frequency_cm-1": 1112, "symmetry": "Au", "relative_intensity": null, "raman_active": false, "kinetic_energy": "O 83%, Si 17%", "motion": "stretches Si–O"}, {"frequency_cm-1": 1114, "symmetry": "B3g", "relative_intensity": null, "raman_active": true, "kinetic_energy": "O 83%, Si 17%", "motion": "stretches Si–O"}]}, "ground_state": {"method": "r²SCAN", "program": "dft", "energy_above_hull_meV_per_atom": 29, "magnetic_order": "none"}, "notes_on_the_results": {"notes": ["The Born charges, as means over directions and each element's atoms, are 2.21 for Zn, 3.35 for Si and −1.85 for O. A line's dipole needn't follow from the mean Born charges, since their principal values run from −2.93 to −1.18 for O."]}, "run_times": {"this_property": ["r²SCAN DFPT Γ-point phonons, permittivity and Born charges with their ground state (80 atoms, 12 k-points, further k-points of its own for the field's response): 8.4 min on 16 vCPUs (AMD EPYC)."]}}